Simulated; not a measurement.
{"formula": "KNaPaTe3", "space_group": "P2_1/m", "property": "Bader charges", "method": {"name": "r²SCAN+rVV10, with Bader's analysis of the density", "program": "our DFT code", "known_error": "In our tests on over 100 crystals, our DFT code's and VASP's mean charges of an element differed by 0.01 e in the median, and by about 0.3 e at most, in perchlorates, where our DFT code's match a calculation with all the electrons."}, "notes": ["Sites are numbered by element in the order of the structure's list, and are given only where an element's atoms differ by 0.05 e or more.", "A Bader charge is not an oxidation state: in a salt it's usually smaller, and in an alloy it also counts how the atoms share the space.", "Our own script averages the atoms' charges, and gives any maximum of the density on a bond between two like atoms of a non-metal or metalloid to those atoms.", "The values leave out spin–orbit coupling.", "The remaining notes are on the crystal's structure and ground state.", "Few compounds of Pa have been made, so a missing competing phase is likelier than usual.", "A partly filled 5f shell has several states in r²SCAN, and a calculation can end in one that is up to 0.1 eV per atom above the lowest, with another gap and another ranking of the magnetic orders.", "With moments on an open 5f shell, the gap in r²SCAN+rVV10 was typically one to two thirds of HSE06's in our tests, both without spin–orbit coupling, which may narrow them.", "With spin–orbit coupling a gap in r²SCAN+rVV10 is usually too narrow, so it needn't be nearer the real one than the gap without.", "r²SCAN+rVV10 can choose the wrong magnetic order, or give one to a crystal that really has none."], "caution": "The crystal's structure or ground state is in some doubt; see the notes after the results.", "structure": {"cell": {"a": 8.412, "b": 4.567, "c": 10.953, "beta": 92.67}, "sites": [["K", "2e", 0.0796, 0.25, 0.1649], ["Na", "2e", 0.7659, 0.25, 0.5048], ["Pa", "2e", 0.4111, 0.25, 0.8138], ["Te", "2e", 0.1092, 0.25, 0.6649], ["Te", "2e", 0.4353, 0.25, 0.3289], ["Te", "2e", 0.7064, 0.25, 0.0105]], "relaxed_in": "r²SCAN+rVV10", "starting_structure": "a calculated one from the Alexandria database"}, "values": {"mean_charges_e": {"K": 0.78, "Na": 0.86, "Pa": 1.92, "Te": -1.19}, "charges_of_unlike_sites_e": {"Te1": -1.23, "Te2": -1.18, "Te3": -1.15}, "mean_basin_volumes_Å3": {"K": 21.8, "Na": 10.7, "Pa": 23.9, "Te": 51.3}}, "ground_state": {"method": "r²SCAN+rVV10", "program": "our DFT code", "energy_above_hull_meV_per_atom": 45, "magnetic_order": "antiferromagnetic"}, "notes_on_the_results": {"notes": ["The remaining notes are on the crystal's structure and ground state.", "The ground state's moments on protactinium are the spins alone, without the orbital moments that spin–orbit coupling brings. The real moments on protactinium, and their order, may be quite different, or they may vanish.", "The ground state's band edges weren't searched for again with spin–orbit coupling, so its gap with that may be too wide."]}, "run_times": {"this_property": ["Our DFT code, r²SCAN+rVV10 single point with Bader charges (24 atoms, 48 k-points, spin-polarised): 17 min on 32 vCPUs (Intel Xeon)."]}}